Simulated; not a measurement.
{"formula": "Ta4AlC3", "space_group": "P6_3/mmc", "property": "the optical frequencies, with the atoms that move in each", "method": {"name": "lattice dynamics at Γ, starting from the crystal as relaxed in revTPSS", "program": "VASP 6.6.1", "run_in": "revTPSS", "as_run": ["VASP calculated the vibrations at Γ from displacements in revTPSS, for the relaxed crystal."], "in_general": "The harmonic frequencies at the zone centre of the primitive cell are calculated in the ground state's own method and magnetic order, for a metal or an insulator. They leave out the longitudinal shift, anharmonicity and the rest of the zone, so they can't show that a crystal is stable. Against 15 or more crystals' measurements, r²SCAN's and HSE06's highest frequency was typically 2 or 3% off, more if soft. Our DFT code gives the force constants, or VASP the forces on displaced atoms, from which our own scripts take them. The scripts impose the crystal's symmetry and the acoustic sum rule, and find the modes.", "caveats": ["Two forms have this group. This is α, of the Ti₄AlN₃ type, and β is calculated apart."]}, "notes": ["VASP calculated the vibrations at Γ from displacements in revTPSS, for the relaxed crystal."], "values": {"lowest_optical_vibration_at_Γ_in_cm⁻¹": 41, "highest_vibration_at_Γ_without_the_longitudinal_shift_in_cm⁻¹": 691}, "structure": {"cell": {"a": 3.112, "c": 24.129}, "sites": [["Ta", "4e", 0, 0, 0.1574], ["Ta", "4f", "1/3", "2/3", 0.0551], ["Al", "2c", "1/3", "2/3", 0.25], ["C", "2a", 0, 0, 0], ["C", "4f", "1/3", "2/3", 0.608]], "relaxed_in": "revTPSS", "starting_structure": "a measured one from the Crystallography Open Database"}, "notes_on_the_results": {"notes": ["Optical vibrations at Γ in cm⁻¹, each with the element that has the largest share of its kinetic energy: 41 (×2, 95% Ta), 60 (95% Ta), 67 (×2, 91% Ta), 84 (×2, 97% Ta), 100 (91% Ta), 121 (×2, 92% Ta), 128 (×2, 96% Ta), 130 (97% Ta), 130 (×2, 99% Ta), 134 (×2, 100% Ta), 176 (95% Ta), 182 (×2, 90% Al), 182 (×2, 90% Al), 189 (100% Ta), 205 (98% Ta), 211 (100% Ta), 340 (92% Al), 340 (91% Al), 572 (×2, 97% C), 572 (×2, 97% C), 622 (95% C), 623 (95% C), 660 (×2, 98% C), 662 (97% C), 662 (97% C), 662 (×2, 97% C), 663 (×2, 98% C), 665 (×2, 97% C), 689 (100% C), 691 (100% C).", "Each element's frequency in cm⁻¹, if one of its atoms moved in every primitive cell, all in step, with the other atoms held, as a root mean square over sites and directions: Ta 152, Al 238 and C 634. That leaves out the forces between an atom and its own copies, the nearest 3.1 Å away, so an atom that moved alone could be far faster. The root mean square of all the frequencies at Γ, with the three acoustic ones as zero, is 412 cm⁻¹."]}, "run_times": {"this_calculation": ["VASP, revTPSS forces in one displaced cell for Γ phonons, 9 runs (16 atoms, 512 k-points): 25 min to 2.1 h each on 16 vCPUs, summing to 11 h."]}}